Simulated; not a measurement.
{"formula": "Ag2Cu2TeO6", "space_group": "C2/m", "property": "band gap and magnetic moments under pressure", "method": {"name": "r²SCAN, from cells of slightly less and more volume with the shape and atoms relaxed, at 0 K", "program": "dft", "known_error": "In our tests of r²SCAN on nine mostly stiff crystals without moments, the gap's dE/d ln V was on average 1.0 eV from the measured one and its dE/dP 7 meV per GPa, though a soft crystal's error per GPa can be many times that, and those tests say nothing of a magnet's slopes."}, "notes": ["The slopes leave out spin–orbit coupling, which can change them.", "The remaining notes are on the crystal's structure and ground state.", "r²SCAN binds monovalent Cu in oxides too weakly against divalent Cu and the metal, by about 0.1 eV for each Cu atom in our test against measurement. So it makes Cu₂O unstable against CuO and Cu, though the real one is stable.", "r²SCAN can choose the wrong magnetic order, or give one to a crystal that really has none."], "caution": "Some of these results are doubtful; see the notes after them.", "values": {"gap_slope_with_pressure_meV_per_GPa": -38.3, "gap_slope_with_log_volume_eV": 1.53, "least_direct_gap_slope_with_log_volume_eV": null, "log_moment_slope_with_log_volume": -0.07, "hydrostatic_bulk_modulus_GPa": 40.0}, "structure": {"cell": {"a": 5.617, "b": 8.763, "c": 6.17, "beta": 83.73}, "sites": [["Ag", "4g", 0, 0.1716, 0], ["Cu", "4h", 0, 0.336, 0.5], ["Te", "2c", 0, 0, 0.5], ["O", "4i", 0.2973, 0, 0.6391], ["O", "8j", 0.1319, 0.1645, 0.3132]], "relaxed_in": "r²SCAN", "starting_structure": "a calculated one, made by putting other elements into a structure from the Materials Project or the Crystallography Open Database and relaxing it with the learned potential PET-OMat"}, "ground_state": {"method": "r²SCAN", "program": "dft", "energy_above_hull_meV_per_atom": 11, "band_gap_eV": 0.99, "band_gap_with_spin_orbit_eV": 0.98, "magnetic_order": "antiferromagnetic"}, "notes_on_the_results": {"notes": ["With 2% less and more volume (steps of 0.02 in ln V), and the shape and atoms relaxed, in the same magnetic order, the pressure changes by +0.83 and −0.77 GPa, which is a bulk modulus of 40.0 GPa. Each 1% of volume changes a by 0.19%, b by 0.12% and c by 0.47%, and the angles too.", "The r²SCAN gap changes by −30 meV when squeezed and by +31 meV when stretched, so dE/d ln V is 1.53 eV and dE/dP is −38.3 meV per GPa.", "The least direct gap changes by −24 meV when squeezed and by +2 meV when stretched. Those make no single slope. The squeezed side alone gives a dE/d ln V of 1.21 eV and the stretched side 0.11, and neither counts as a result.", "The integral of the spin density's size, which is 0.19 μB per atom, changes by +0.11% when squeezed and by −0.17% when stretched, so d ln m/d ln V is −0.07.", "The remaining notes are on the crystal's structure and ground state.", "Without a U, the gap in r²SCAN of a compound with moments on an open d shell can be several times too narrow."]}, "run_times": {"this_property": ["r²SCAN relaxation in a fixed cell, 11 runs (22 atoms, 140 k-points, spin-polarised): from 32 s (1 step) to 76 s (5 steps) on 16 vCPUs (AMD EPYC), summing to 10 min.", "r²SCAN single point with band energies, 3 runs (22 atoms, 140 k-points, bands at 85 k-points, spin-polarised): 40 to 44 s each on 16 vCPUs (AMD EPYC), summing to 2.1 min.", "Together these used 3.3 vCPU-hours."]}}